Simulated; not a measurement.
{"formula": "KNaS", "space_group": "Pnma", "property": "point defect", "of": {"defect": "Na vacancy"}, "method": {"name": "r²SCAN supercell at one k-point, searched from several starting structures in PBEsol, corrected for its size, and set against HSE06's band edges", "program": "VASP 6.6.1, with our DFT code for the band edges and the permittivity, and pydefect 0.10.1 for the correction", "known_error": "This sort of defect wasn't checked systematically, but donors' levels deeper than 0.1 eV were 0.4 eV from measured ones on average, and anion vacancies' 0.6 eV, and localised holes were up to 0.8 eV too deep; formation energies were 0.5 eV off for Schottky and Frenkel pairs, nearly all in halides, and a like calculation of neutral oxygen vacancies was 0.8 eV off."}, "notes": ["Charges from +1 to −1 were calculated, in a supercell of 48 atoms whose images lie 11.4 Å apart. There, at one mean-value k-point, away from Γ, VASP relaxed five defect structures with PBEsol, and then, with r²SCAN, the best at each charge that the defect held. A relaxation stops, often at its first step in the second functional, once it is predicted to gain under 4 meV more in the first or 8 meV in the second, and that gain is counted. One that runs out of steps may have up to 50 meV left. The size correction (after Kumagai and Oba) uses a static permittivity of 7.4 to 8.1 by axis.", "Aligned by the mean electrostatic potential, HSE06's valence-band top lies 0.43 eV below r²SCAN's, and its conduction-band bottom 0.04 eV below r²SCAN's, whose gap is 3.23 eV with the supercell's settings. Unless it is said below, a deep level stays put while those edges move, so its depth changes by that edge's shift.", "The remaining notes are on the crystal's structure and ground state.", "The gap in r²SCAN is typically 20 to 30% too narrow, by our tests."], "caution": "Some of these results are doubtful; see the notes after them.", "values": {"host_band_gap_eV": 3.62, "stable_charges": [0, -1], "further_charges_may_be_stable": true, "transition_levels": [{"charges": "0/-1", "above_valence_band_eV": 1.01, "below_conduction_band_eV": 2.61, "kind": "hole localised at the defect"}], "formation_energy_with_fermi_level_at_valence_band_top_eV": {"0": 0.93, "-1": 1.94}, "formation_energy_with_fermi_level_in_mid_gap_eV": 0.13, "growth_for_these_energies": {"favours_the_defect": "most", "chemical_potentials_from_elements_at_0_K_eV": {"Na": -1.66}, "in_equilibrium_with": ["solid K₂S₂ from the Materials Project"]}, "opposite_growth": {"chemical_potentials_from_elements_at_0_K_eV": {"Na": 0.0}, "in_equilibrium_with": ["elemental Na"], "adds_to_formation_energy_eV": 1.66}, "unpaired_electrons": {"0": 1, "-1": 0}, "capture_of_a_carrier": {"charge_before": 0, "captures": "electron", "zero_phonon_line_eV": 2.61, "relaxation_energy_eV": 0.6, "mean_phonon_energy_meV": 24, "huang_rhys_factor": 25.1, "classical_barrier_to_nonradiative_capture_eV": 1.69, "emission_peak_if_radiative_eV": 2.01, "emission_width_at_300_K_eV": 0.43}}, "structure": {"cell": {"a": 7.783, "b": 4.632, "c": 8.297}, "sites": [["K", "4c", 0.0121, 0.25, 0.1845], ["Na", "4c", 0.146, 0.25, 0.5757], ["S", "4c", 0.282, 0.25, 0.8953]], "relaxed_in": "r²SCAN", "starting_structure": "a calculated one from the Materials Project"}, "ground_state": {"method": "r²SCAN", "program": "our DFT code", "energy_above_hull_meV_per_atom": 0, "magnetic_order": "none"}, "notes_on_the_results": {"notes": ["At the level (0/−1) the hole is localised on a single S (one with 6 K and 3 Na neighbours). Its energy is taken from the orbital that it empties, in the distorted cell with that orbital filled, since r²SCAN would spread it out, and moves with the valence-band top from r²SCAN to HSE06. It isn't known whether the defect can turn positive, since no starting structure put a second hole into the first one's distortion.", "At a charge of −1, its 4 nearest S (at first 2.81 to 2.86 Å away) move about 0.2 Å outwards, and its 3 nearest K (at first 3.29 to 3.41 Å away) move about 0.35 Å inwards. At a charge of 0 the defect has the localised hole. 76% of its orbital is on one S. The S's 3 bonds to Na, of 2.75 to 2.84 Å, lengthen by between 0.09 and 0.13 Å, and its 6 bonds to K, of 3.18 to 3.78 Å, lengthen by between 0.09 and 0.17 Å.", "At a charge of 0 the defect can capture an electron from the conduction-band bottom, which frees 2.61 eV. The atoms then move, by 2.5 amu^½ Å in mass-weighted distance, and give 0.60 eV to phonons, so the emission peaks at 2.01 eV. Of that relaxation, 0.32 eV is the correction for the cell's size, mostly for the ions' polarisation beyond it. The motion and its forces are only those within the cell. By the forces that set off that motion, the phonons' mean energy is 24 meV, and so the Huang–Rhys factor is 25. That makes the band 0.28 eV wide at half its height in the cold, and 0.43 eV at 300 K. The two states' parabolas cross 1.7 eV up, which is the classical barrier to capture without light. Any error in HSE06's gap passes into these energies. Stiff modes rule the phonons' mean energy, so the Huang–Rhys factor is a lower bound. In our tests in GaN, this method's emission peaks were 0.15 to 0.9 eV too low.", "By this method a hole also traps itself in the perfect crystal, by 0.27 eV, so no more than the rest of its depth binds it to the defect.", "With the Fermi level less than 1.68 eV below the conduction-band bottom its energy is below zero, so it would form until it had pushed the Fermi level back.", "HSE06 often makes so wide a gap too narrow, by a few tenths of an eV or, in the widest, by over 2 eV, so levels may lie further from one edge or both than is given, and one just inside the true gap may be missed. The edges' error also passes into the formation energies of charged states, and of those with a shallow or localised carrier."]}, "run_times": {"this_property": ["Our DFT code, r²SCAN single point (12 atoms, 45 k-points): 6 s on 4 vCPUs (Intel Xeon Platinum 8488C).", "Our DFT code, HSE06 single point (12 atoms, 16 k-points): 25 s on 16 vCPUs (Intel Xeon).", "Our DFT code, r²SCAN single point with band energies (12 atoms, 72 k-points, bands at 4 k-points): 12 s on 4 vCPUs (Intel Xeon).", "Our DFT code, r²SCAN DFPT Γ-point phonons, permittivity and Born charges with their ground state (12 atoms, 45 k-points, further k-points of its own for the field's response): 42 s on 4 vCPUs (AMD EPYC 9R45).", "pydefect, finite-size charge corrections, 10 runs: 2 to 3 s each on 4 vCPUs, summing to 24 s.", "Its runs, timed or not, include those on the perfect crystal, and any on an element, but not those behind its hull of competing phases."]}}